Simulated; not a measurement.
{"series": "recombinative desorption, as the reaction changes (crystal: Si; face: (001)-2×1; cover of the other sites: none; site: neighbouring atoms of two dimers in one row; a guest atom: with one As atom as the first atom's partner in its dimer)", "what_changes": "the reaction", "about": "These values are gathered from the members' own records, and the series may have further members that aren't given here. A pair of members is compared in the methods that have both. The methods disagree on it if two put it in opposite orders, each by more than any stated margin, and it's otherwise too close to tell if one is within that margin. Signs are counted likewise. A percentage is null where the mean size is within the margin. Agreement between methods doesn't show that they're right.", "quantities": [{"quantity": "the barrier from the lowest earlier minimum on the surface to the saddle, in eV", "methods_and_checks": ["Plane-wave PAW DFT on slabs in the DFT code, with no zero-point terms. A learned potential proposed the structures, r²SCAN+rVV10 converged them, and any other method is a single point on those. This sort of step missed our check against measurements. Against 6 measured barriers to the desorption of H₂ from Si, Ge and diamond, and of HCl and HBr from Ge, with zero-point terms added and the lowest of our mechanisms for each, r²SCAN+rVV10 was off by 0.33 eV on average (15% of their mean size), and too high in 4. On the same structures the error was 0.34 eV (15%) in HSE06-D3(BJ), 0.43 eV (19%) in rev-vdW-DF2, 0.49 eV (21%) in RPBE. Of 8 differences over 0.3 eV between those cases, r²SCAN+rVV10 had the right sign in 8, and was off by 0.63 eV (39%) on average. Most of the references rest on desorption peaks with an assumed prefactor, and are uncertain by about 15%. The largest misses, on diamond, are each for one mechanism. RPBE has no dispersion term, so can put a state that dispersion binds, as it does a large adsorbed molecule, far too high. The methods' agreement is therefore also counted without it."], "members": [{"member": "Cl* + H* → HCl(g), at neighbouring atoms of two dimers in one row (Si–Cl and Si–H)", "note": "Its own record lists a doubt. Its saddle is very loose, or another motion's.", "r²SCAN+rVV10": 3.03, "HSE06-D3(BJ)": 2.98, "rev-vdW-DF2": 2.76, "RPBE": 2.74}, {"member": "H* + H* → H₂(g), at neighbouring atoms of two dimers in one row (Si–H and Si–H)", "note": "Its own record lists a doubt. In one of its states a bare dimer is flat, and the methods disagree on what that costs.", "r²SCAN+rVV10": 2.27, "HSE06-D3(BJ)": 2.23, "rev-vdW-DF2": 2.0, "RPBE": 2.05}], "agreement": {"margin": 0.03, "all methods but RPBE": {"on_each_member's_sign": {"agree": 2, "disagree": 0}, "on_each_pair's_order": {"agree": 1, "disagree": 0}}, "all methods": {"on_each_member's_sign": {"agree": 2, "disagree": 0}, "on_each_pair's_order": {"agree": 1, "disagree": 0}}, "HSE06-D3(BJ) against r²SCAN+rVV10": {"on_each_member's_sign": {"agree": 2, "disagree": 0}, "on_each_pair's_order": {"agree": 1, "disagree": 0}, "mean_difference": -0.045, "mean_absolute_difference_as_percent_of_the_mean_size": 1.7, "mean_absolute_difference_in_changes_between_members_as_percent_of_their_mean_size": 1.3}, "rev-vdW-DF2 against r²SCAN+rVV10": {"on_each_member's_sign": {"agree": 2, "disagree": 0}, "on_each_pair's_order": {"agree": 1, "disagree": 0}, "mean_difference": -0.27, "mean_absolute_difference_as_percent_of_the_mean_size": 10.2, "mean_absolute_difference_in_changes_between_members_as_percent_of_their_mean_size": 0.0}, "RPBE against r²SCAN+rVV10": {"on_each_member's_sign": {"agree": 2, "disagree": 0}, "on_each_pair's_order": {"agree": 1, "disagree": 0}, "mean_difference": -0.255, "mean_absolute_difference_as_percent_of_the_mean_size": 9.6, "mean_absolute_difference_in_changes_between_members_as_percent_of_their_mean_size": 9.2}}}, {"quantity": "the largest rise on the whole way from the reactants to the products, any desorption included, in eV", "methods_and_checks": ["Plane-wave PAW DFT on slabs in the DFT code, with no zero-point terms. A learned potential proposed the structures, r²SCAN+rVV10 converged them, and any other method is a single point on those. This sort of step missed our check against measurements. Against 6 measured barriers to the desorption of H₂ from Si, Ge and diamond, and of HCl and HBr from Ge, with zero-point terms added and the lowest of our mechanisms for each, r²SCAN+rVV10 was off by 0.33 eV on average (15% of their mean size), and too high in 4. On the same structures the error was 0.34 eV (15%) in HSE06-D3(BJ), 0.43 eV (19%) in rev-vdW-DF2, 0.49 eV (21%) in RPBE. Of 8 differences over 0.3 eV between those cases, r²SCAN+rVV10 had the right sign in 8, and was off by 0.63 eV (39%) on average. Most of the references rest on desorption peaks with an assumed prefactor, and are uncertain by about 15%. The largest misses, on diamond, are each for one mechanism. RPBE has no dispersion term, so can put a state that dispersion binds, as it does a large adsorbed molecule, far too high. The methods' agreement is therefore also counted without it."], "members": [{"member": "Cl* + H* → HCl(g), at neighbouring atoms of two dimers in one row (Si–Cl and Si–H)", "note": "Its own record lists a doubt. Its saddle is very loose, or another motion's.", "r²SCAN+rVV10": 3.03, "HSE06-D3(BJ)": 2.98, "rev-vdW-DF2": 2.76, "RPBE": 2.74}, {"member": "H* + H* → H₂(g), at neighbouring atoms of two dimers in one row (Si–H and Si–H)", "note": "Its own record lists a doubt. In one of its states a bare dimer is flat, and the methods disagree on what that costs.", "r²SCAN+rVV10": 2.27, "HSE06-D3(BJ)": 2.23, "rev-vdW-DF2": 2.0, "RPBE": 2.05}], "agreement": {"margin": 0.03, "all methods but RPBE": {"on_each_member's_sign": {"agree": 2, "disagree": 0}, "on_each_pair's_order": {"agree": 1, "disagree": 0}}, "all methods": {"on_each_member's_sign": {"agree": 2, "disagree": 0}, "on_each_pair's_order": {"agree": 1, "disagree": 0}}, "HSE06-D3(BJ) against r²SCAN+rVV10": {"on_each_member's_sign": {"agree": 2, "disagree": 0}, "on_each_pair's_order": {"agree": 1, "disagree": 0}, "mean_difference": -0.045, "mean_absolute_difference_as_percent_of_the_mean_size": 1.7, "mean_absolute_difference_in_changes_between_members_as_percent_of_their_mean_size": 1.3}, "rev-vdW-DF2 against r²SCAN+rVV10": {"on_each_member's_sign": {"agree": 2, "disagree": 0}, "on_each_pair's_order": {"agree": 1, "disagree": 0}, "mean_difference": -0.27, "mean_absolute_difference_as_percent_of_the_mean_size": 10.2, "mean_absolute_difference_in_changes_between_members_as_percent_of_their_mean_size": 0.0}, "RPBE against r²SCAN+rVV10": {"on_each_member's_sign": {"agree": 2, "disagree": 0}, "on_each_pair's_order": {"agree": 1, "disagree": 0}, "mean_difference": -0.255, "mean_absolute_difference_as_percent_of_the_mean_size": 9.6, "mean_absolute_difference_in_changes_between_members_as_percent_of_their_mean_size": 9.2}}}, {"quantity": "the reaction energy, in eV", "methods_and_checks": ["Plane-wave PAW DFT on slabs in the DFT code, with no zero-point terms. A learned potential proposed the structures, r²SCAN+rVV10 converged them, and any other method is a single point on those. This sort of step missed our check against measurements. Against 6 measured barriers to the desorption of H₂ from Si, Ge and diamond, and of HCl and HBr from Ge, with zero-point terms added and the lowest of our mechanisms for each, r²SCAN+rVV10 was off by 0.33 eV on average (15% of their mean size), and too high in 4. On the same structures the error was 0.34 eV (15%) in HSE06-D3(BJ), 0.43 eV (19%) in rev-vdW-DF2, 0.49 eV (21%) in RPBE. Of 8 differences over 0.3 eV between those cases, r²SCAN+rVV10 had the right sign in 8, and was off by 0.63 eV (39%) on average. Most of the references rest on desorption peaks with an assumed prefactor, and are uncertain by about 15%. The largest misses, on diamond, are each for one mechanism. RPBE has no dispersion term, so can put a state that dispersion binds, as it does a large adsorbed molecule, far too high. The methods' agreement is therefore also counted without it."], "members": [{"member": "Cl* + H* → HCl(g), at neighbouring atoms of two dimers in one row (Si–Cl and Si–H)", "note": "Its own record lists a doubt.", "r²SCAN+rVV10": 3.01, "HSE06-D3(BJ)": 2.95, "rev-vdW-DF2": 2.74, "RPBE": 2.42}, {"member": "H* + H* → H₂(g), at neighbouring atoms of two dimers in one row (Si–H and Si–H)", "note": "Its own record lists a doubt. In one of its states a bare dimer is flat, and the methods disagree on what that costs.", "r²SCAN+rVV10": 2.13, "HSE06-D3(BJ)": 2.1, "rev-vdW-DF2": 1.86, "RPBE": 1.74}], "agreement": {"margin": 0.03, "all methods but RPBE": {"on_each_member's_sign": {"agree": 2, "disagree": 0}, "on_each_pair's_order": {"agree": 1, "disagree": 0}}, "all methods": {"on_each_member's_sign": {"agree": 2, "disagree": 0}, "on_each_pair's_order": {"agree": 1, "disagree": 0}}, "HSE06-D3(BJ) against r²SCAN+rVV10": {"on_each_member's_sign": {"agree": 2, "disagree": 0}, "on_each_pair's_order": {"agree": 1, "disagree": 0}, "mean_difference": -0.045, "mean_absolute_difference_as_percent_of_the_mean_size": 1.8, "mean_absolute_difference_in_changes_between_members_as_percent_of_their_mean_size": 3.4}, "rev-vdW-DF2 against r²SCAN+rVV10": {"on_each_member's_sign": {"agree": 2, "disagree": 0}, "on_each_pair's_order": {"agree": 1, "disagree": 0}, "mean_difference": -0.27, "mean_absolute_difference_as_percent_of_the_mean_size": 10.5, "mean_absolute_difference_in_changes_between_members_as_percent_of_their_mean_size": 0.0}, "RPBE against r²SCAN+rVV10": {"on_each_member's_sign": {"agree": 2, "disagree": 0}, "on_each_pair's_order": {"agree": 1, "disagree": 0}, "mean_difference": -0.49, "mean_absolute_difference_as_percent_of_the_mean_size": 19.1, "mean_absolute_difference_in_changes_between_members_as_percent_of_their_mean_size": 22.7}}}]}